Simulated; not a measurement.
{"formula": "Ni4Pd5", "space_group": "I4/mmm", "property": "plasma frequency and Fermi velocity", "method": {"name": "r²SCAN", "program": "The DFT code and BoltzTraP2 26.3.1", "known_error": "In our tests on 28 metals, its plasma frequencies missed the measured ones by 13% in the median and were mostly too high, most of all in the magnets Fe and FeSn, at 1.7 and 2.6 times the measured."}, "notes": ["Those differ slightly, which adds to the error of any difference between the runs, and can by itself fail a check.", "BoltzTraP2 interpolated the bands from 430 irreducible k-points. The sums over the Fermi surface are at 300 K, without spin–orbit coupling. The plasma frequency is Drude's, unscreened. All electrons are taken to have one mean free path λ, which isn't calculated. Correlations that make electrons heavier are left out.", "These are the figures of the magnetic order that is given, and can change much with that order.", "The remaining notes are on the crystal's structure and ground state.", "r²SCAN can give a metal moments that are too large, or that the real one lacks, and can choose the wrong order."], "values": {"plasma_frequency_eV": 5.59, "rms_fermi_velocity_1e5_m_per_s": 5.24, "resistivity_times_mean_free_path_1e-16_ohm_m2": 10.0, "lowest_plasma_frequency_eV": 5.51, "highest_plasma_frequency_eV": 5.77, "resistivity_times_mean_free_path_along_best_axis_1e-16_ohm_m2": 8.95, "resistivity_times_mean_free_path_along_worst_axis_1e-16_ohm_m2": 10.6, "spin_polarisation_of_current_percent": 51}, "structure": {"cell": {"a": 7.889, "c": 3.839}, "sites": [["Ni", "8i", 0.3448, 0, 0], ["Pd", "2a", 0, 0, 0], ["Pd", "8h", 0.329, 0.329, 0]], "relaxed_in": "r²SCAN", "starting_structure": "a calculated one from the Alexandria database"}, "ground_state": {"method": "r²SCAN", "program": "dft", "energy_above_hull_meV_per_atom": 38, "magnetic_order": "ferromagnetic"}, "notes_on_the_results": {"notes": ["The plasma frequency is 5.51 eV in the ab plane and 5.77 along c, with a root mean square of 5.59.", "The resistivity times λ is 10.6 × 10⁻¹⁶ Ω m² in the ab plane and 8.95 along c, with a harmonic mean of 10.0.", "The mean plasma frequency is 4.86 eV for the majority spin and 2.77 eV for the minority spin, which add in squares. In these sums the two spins have 0.19 and 0.39 states per eV and atom, with root-mean-square velocities of 8.02 and 3.15 × 10⁵ m/s. With one relaxation time, the current's spin polarisation is 51%, in favour of the majority spin.", "The remaining notes are on the crystal's structure and ground state.", "Another structure of this formula, one from Alexandria in space group Immm, lies 8 meV per atom below the crystal."]}, "run_times": {"this_property": ["r²SCAN single point with band energies, 8 runs (9 atoms, 1,029 k-points, spin-polarised): from 23 s to 36 s (both of those: bands at 210 k-points) on 16 vCPUs (AMD EPYC), summing to 4.0 min.", "r²SCAN single point with band energies, 10 runs (9 atoms, 1,029 k-points, spin-polarised): from 54 s (bands at 78 k-points) to 3.0 min (bands at 320 k-points) on 16 vCPUs (AMD EPYC), summing to 21 min.", "BoltzTraP2, band interpolation and Boltzmann transport, 3 runs (9 atoms, 17 bands): from 39 s (78 irreducible k-points) to 43 s (430 irreducible k-points) on 4 vCPUs (AMD EPYC), summing to 2.1 min.", "Together these used 6.7 vCPU-hours."]}}